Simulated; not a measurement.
{"property": "XPS core-level shifts at a defect", "host": "monoclinic ZrO₂", "formula": "ZrO2", "space_group": "P2_1/c", "defect": "Ca on a site of Zr", "symbol": "Ca_Zr(-2)", "charge": -2, "series": ["Core-level shifts of the host's atoms around a guest on a site of Zr in monoclinic ZrO₂"], "method": "Every value is calculated by DFT, and not measured, in the plane-wave PAW program VASP 6.6.1. The cell has 144 sites, on a lattice from r²SCAN in our DFT code, with one mean-value k-point, a cutoff of 410 eV and the PAW files Ca_sv, O and Zr_sv. The start is the lowest state of this charge in an earlier search of many sites, shapes and spins, in r²SCAN and HSE06. Its relaxation is in the meta-GGA r²SCAN, as a closed shell. That state's bonds, charges and core levels are used to choose at most three atoms, within 5.5 Å of the defect. On that structure, r²SCAN, the screened hybrid HSE06 and the GGA PBEsol give each one's binding energy as the difference of two total energies (ΔSCF), without and with a whole core hole. Its electron leaves the cell, the valence electrons relax, and the atoms and the other core electrons are held. The hole has no spin, and there is no spin–orbit coupling. Such an energy holds a constant of the PAW file, so only its shift is given, from a reference in the same supercell. Our own code aligns each cell with the perfect one by its far atoms' core levels, and takes out the potential of a charged defect's images, as Kumagai and Oba's point charges (Phys. Rev. B 89, 195205) in the crystal's calculated static permittivity. Bader charges are from critic2, with the smooth valence density summed in the whole density's basins, so they can differ from all-electron ones. The warm-ups start from neutral atoms' density, which in a charged cell draws a harmless warning from VASP's mixer (BRMIX).", "definitions": "A positive shift is to a higher binding energy. It's that between two peaks of one sample, with one Fermi level, in the limit of few defects. A defect that moves the Fermi level also moves all the peaks together, which isn't counted. A charged defect's own potential is counted, with no screening by free carriers or by a nearby defect of the other sign. The initial-state part is from the Kohn–Sham core level in the ground state, and the screening part is the rest, which is negative where the electrons screen the hole better than at the reference. The final state is the one that an SCF with a closed shell reached, and there are no satellites, widths or intensities. Few atoms lie beside a dilute defect, so a shift doesn't show that its peak could be seen. A small v is a vacancy.", "lab_check": "This method missed its lab check, whose mark was a mean miss of 25%. On 36 shifts of a host's atom with one or two known bonds changed, r²SCAN's mean miss was 0.63 eV, or 56% of the measured shifts' mean size (59% in HSE06 and 52% in PBEsol). Of the 34 that were measured at 0.3 eV or more, it gave 33 the right sign and 1 almost no shift, but it gave the smaller shift of Si–H in silicon the wrong sign. All are lines of O, C, Si, Ge or As, so no metal's line was checked, and none was measured at a lone defect in a bulk crystal. They are of the same bond at a surface, at an interface or in a film, where its strain, screening and charge differ. Our shift was too large in 13 of the 14 where our defect was charged (mostly O–H), and too small in 15 of the 22 where it was neutral. On 6 shifts between two forms of a guest, mostly in heavily doped or implanted samples, r²SCAN's mean miss was 2.55 eV (89%), with every sign right. Most of that miss is from two shifts in SiO₂ between forms of opposite charge, which it made about 2.5 times too large.", "known_error": "In our tests in r²SCAN, a cell about twice as large moved 35 shifts at 16 charged defects by a mean 0.02 eV (1.5% of their mean size) and at most 0.08, and 12 shifts at 6 neutral ones by a mean 0.04 eV (6%) and at most 0.15, at a deep defect in silicon. A cutoff of 600 eV with harder PAW files for the light elements moved 20 shifts by a mean 0.01 eV (0.7%). Like atoms' core levels in the perfect cells differ by up to 0.04 eV, and mostly by under 0.01, so a shift of under 0.1 eV means little. Searching 61 defects again, with three times the random moves, found a lower state at 7 of their 183 stable charges (4%).", "notes": ["Ca's own line isn't given, as this defect is the reference for Ca's other forms in this crystal."], "lines": [{"line": "O 1s", "atom": "O3", "which": "the O whose bonds the defect changes most, or one of several such, which is on or near a site of its own, 2.2 Å from the nearest part of the defect", "neighbours_in_r²SCAN": "2 Zr at 1.97 to 2.06 Å and 1 Ca at 2.22 Å", "Bader_charge_in_r²SCAN_e": -1.28, "against": "the line of O on the same kind of site in the perfect crystal", "shift_eV": {"r²SCAN": -0.87, "HSE06": -0.92, "PBEsol": -0.83}, "shift_from_the_mean_line_of_all_its_sites_eV": {"r²SCAN": -1.09, "HSE06": -1.17, "PBEsol": -1.06}, "agreement_between_methods": "The three methods agree on the sign. They span 0.09 eV, or 10% of their mean size.", "parts_in_r²SCAN_eV": {"initial_state": -0.91, "screening": 0.04}, "alignment_and_images_included_in_r²SCAN_eV": -0.38, "reference_sites_in_r²SCAN": [{"share": 0.5, "neighbours": "4 Zr at 2.15 to 2.27 Å", "Bader_charge_e": -1.36, "shift_from_the_mean_eV": 0.22}, {"is_this_atom's": true, "share": 0.5, "neighbours": "3 Zr at 2.05 to 2.16 Å", "Bader_charge_e": -1.3, "shift_from_the_mean_eV": -0.22}]}, {"line": "Zr 3d", "atom": "Zr17", "which": "of the Zr at and around the defect, the one with the largest initial-state shift, which is on or near a site of its own, 3.9 Å from the nearest part of the defect", "neighbours_in_r²SCAN": "7 O at 1.96 to 2.32 Å", "Bader_charge_in_r²SCAN_e": 2.63, "against": "the line of Zr in the perfect crystal", "shift_eV": {"r²SCAN": -0.51, "HSE06": -0.53, "PBEsol": -0.49}, "agreement_between_methods": "The three methods agree on the sign. They span 0.04 eV, or 8% of their mean size.", "parts_in_r²SCAN_eV": {"initial_state": -0.54, "screening": 0.03}, "alignment_and_images_included_in_r²SCAN_eV": -0.36, "reference_sites_in_r²SCAN": [{"neighbours": "7 O at 2.05 to 2.27 Å", "Bader_charge_e": 2.66}]}], "structure_in_r²SCAN": {"shape": "One Ca lies on a 7-fold site of Zr, with 7 O at 2.21 to 2.41 Å.", "largest_force_eV_per_Å": 0.03, "triplet_above_the_closed_shell_at_this_structure_and_k_point_eV": 4.24, "nearest_and_most_shifted_atoms": {"columns": "atom, x, y and z (Å from the defect's middle), Bader charge (e), and initial-state shift (eV; O 1s and Zr 3d) from its own site in the perfect crystal, or for one of the defect's own atoms from its reference", "rows": ["Ca1 0.000 0.000 0.000 +1.56 –", "O2 -1.874 1.115 -0.364 -1.29 -0.81", "O3 -1.231 -1.682 0.766 -1.28 -0.91", "O4 0.737 1.541 1.511 -1.35 -0.71", "O5 -0.819 -0.754 -2.046 -1.29 -0.73", "O6 1.677 -1.241 -1.085 -1.36 -0.77", "O7 1.187 1.605 -1.265 -1.34 -0.57", "O8 1.210 -1.170 1.725 -1.35 -0.72", "Zr9 -2.475 0.390 -2.198 +2.64 -0.51", "Zr10 2.232 2.557 0.423 +2.65 -0.37", "Zr11 2.194 -2.627 0.404 +2.65 -0.36", "Zr12 -0.452 -2.218 2.601 +2.65 -0.47", "Zr13 0.420 -2.198 -2.625 +2.63 -0.50", "Zr14 2.641 0.376 -2.206 +2.66 -0.37", "Zr15 1.792 0.382 3.034 +2.65 -0.38", "O16 3.445 1.055 -0.304 -1.30 -0.35", "Zr17 -2.941 2.561 0.410 +2.63 -0.54"]}, "primitive_cell_Å": ["5.1534 0.0000 -0.0098", "0.0000 5.2249 0.0000", "-0.8617 0.0000 5.2606"], "supercell_matrix": [[-1, -2, -1], [1, -2, 1], [-2, 1, 1]], "nearest_image_Å": 12.5}, "run_times": ["r²SCAN relaxation in VASP, with core levels and a triplet's single point (144 atoms): 763 s on 16 vCPUs (Intel Xeon).", "r²SCAN relaxation of the perfect cell in VASP, with core levels and Bader charges (144 atoms): 405 s on 16 vCPUs (AMD EPYC).", "r²SCAN single point in VASP, and its Bader charges in critic2, 2 runs (144 atoms): 312 to 431 s each on 16 vCPUs (AMD EPYC).", "r²SCAN single points without a core hole and with each, in VASP, from a semilocal warm-up, 3 runs (144 atoms): 577 to 643 s each on 16 vCPUs (AMD EPYC).", "HSE06 single point without a core hole, in VASP, from a semilocal warm-up, 2 runs (144 atoms): 1,163 to 1,351 s each on 16 vCPUs (AMD EPYC).", "HSE06 single point with a core hole, in VASP, from a semilocal warm-up, 5 runs (144 atoms): 1,110 to 1,868 s each on 16 vCPUs (AMD EPYC, Intel Xeon).", "PBEsol single points without a core hole and with each, in VASP, from a semilocal warm-up, 3 runs (144 atoms): 239 to 523 s each on 16 vCPUs (AMD EPYC).", "PBEsol single point without a core hole, in VASP, from a semilocal warm-up (144 atoms): 140 s on 16 vCPUs (AMD EPYC)."]}